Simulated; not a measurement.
{"formula": "SiC2N6H12F6", "space_group": "C2/m", "property": "lattice thermal conductivity", "of": {"temperature_K": 300}, "method": {"name": "the phonons' Boltzmann equation with three-phonon, four-phonon and isotope scattering, and wave-like tunnelling between branches, on forces from r²SCAN+rVV10", "program": "The DFT code, phono3py 4.13 and FourPhonon 1.3, with our own scripts for the force constants", "known_error": "In our tests near 300 K, some in PBEsol, crystals that were too anharmonic for this method or had imaginary modes came out at 0.3 to 4 times the measured value."}, "notes": ["An element's sites are numbered in the order in which the structure lists them.", "Wavevectors q are in the reciprocal axes of the conventional cell.", "The remaining notes are on the crystal's structure and ground state.", "In a crystal of molecules, the gap in r²SCAN+rVV10 was typically 35 to 45% narrower than by G₀W₀ in our tests."], "caution": "Some of these results are doubtful; see the notes after them.", "values": {"conductivity_W_per_m_K": null}, "structure": {"cell": {"a": 12.541, "b": 7.257, "c": 5.814, "beta": 114.97}, "sites": [["Si", "2a", 0, 0, 0], ["C", "4i", 0.2771, 0, 0.7273], ["N", "4i", 0.3817, 0, 0.7185], ["N", "8j", 0.2243, 0.1587, 0.7276], ["H", "8j", 0.0735, 0.3799, 0.2566], ["H", "8j", 0.1466, 0.159, 0.7421], ["H", "8j", 0.232, 0.2208, 0.2527], ["F", "4i", 0.1481, 0, 0.1678], ["F", "8j", 0.0131, 0.1656, 0.8073]], "relaxed_in": "r²SCAN+rVV10", "starting_structure": "a measured one from the Crystallography Open Database"}, "ground_state": {"method": "r²SCAN+rVV10", "program": "dft", "energy_above_hull_meV_per_atom": 0, "magnetic_order": "none"}, "notes_on_the_results": {"notes": ["The conductivity isn't settled, since the calculation gives its phonons a mean width of 30.7% of their frequencies, counting none as over 100%, which is too wide for the method, whose limit is 8%. That width may be the method's error, since the crystal has stiff bonds, with phonons up to 3601 cm⁻¹, and where such bonds swing, as in a molecular ion, this method can overstate four-phonon scattering. Without four-phonon scattering, whose calculated rates are unsure once they are so high, the mean width would be 3.9%. The fitted force constants give no imaginary phonon.", "Much of the heat would pass by tunnelling between modes, which this method overestimates in a crystal of weakly bound layers, chains or molecules. The solution itself came to 1.44 W/(m K), as a mean over directions. That and the figures below may be far off, and count as no values. In our tests, crystals that were too anharmonic mostly came out at 0.4 to 0.9 times their measured conductivities, but CuI at 4 times. The force constants were fitted to the forces in 70 randomly displaced supercells, with Born charges found by perturbation theory with r²SCAN.", "By direction, the solution came to 1.87 W/(m K) along a, 1.90 along b and 0.75 along c, and its principal values are 0.57, 1.87 and 1.90. The lowest lies 3° from the normal to a and b. The lowest isn't settled, since much of it is tunnelling between modes, which this method overestimates across weakly bound layers or chains. The middle principal value, 1.87, may be too high, since 81% of it is tunnelling between modes, which this method overestimates across weakly bound chains or molecules.", "The heat capacity is 2.18 MJ/(m³ K). In displacements as large as classical thermal motion's, the cubic forces are 14% of the harmonic ones. The strongest bonds set that figure, which says little of a loosely held atom. Over all the modes, most of which carry little heat, the phonons' widths are on average 30.7% of their frequencies, and would be 3.9% without four-phonon scattering. Four-phonon collisions make 53% of the scattering of those that carry the heat.", "Half of the heat is carried by phonons below 49 cm⁻¹, and nine tenths below 160, in a spectrum that reaches 3601 and whose widest gap runs from 1720 to 3415. Half is carried by free paths of over 3.7 nm, in modes that hold 0.63% of the heat capacity. Half is carried by phonons that are faster than 2.0 km/s, and half by those that live longer than 1.4 ps. These medians follow whichever modes still carry the heat, so more scattering can raise them.", "By frequency, in steps of 25 cm⁻¹ from zero, the shares of the heat are 11, 43, 21, 7, 4, 3, 3, 3 and 2%, with 3% above 225. By branch, counted from the lowest at each wavevector, the first 6 carry 22, 14, 28, 14, 3 and 2%, and the other 75 together 18%.", "These are the 8 modes with the largest shares of the heat on this mesh of 210 wavevectors, each with its number of equivalent wavevectors, its frequency, speed and lifetime, and their joint share: branch 3 at q = (0, 1/5, 0), ×2, 49 cm⁻¹, 4.7 km/s, 3.3 ps, 8.3%; branch 3 at q = (0, 0, 1/7), ×2, 30 cm⁻¹, 3.2 km/s, 5.2 ps, 5.5%; branch 4 at q = (1/3, 1/5, 0), ×4, 71 cm⁻¹, 4.1 km/s, 1.5 ps, 4.5%; branch 3 at q = (1/3, 0, 0), ×2, 50 cm⁻¹, 5.0 km/s, 1.4 ps, 3.8%; branch 1 at q = (1/3, 0, 0), ×2, 22 cm⁻¹, 2.1 km/s, 6.8 ps, 3.4%; branch 4 at q = (1/3, 1/5, −1/7), ×4, 69 cm⁻¹, 4.2 km/s, 1.0 ps, 3.3%; branch 3 at q = (0, 1/5, 1/7), ×4, 54 cm⁻¹, 3.2 km/s, 1.7 ps, 3.2%; branch 1 at q = (1/3, 1/5, 0), ×4, 23 cm⁻¹, 2.0 km/s, 3.7 ps, 2.7%. The modes nearest Γ also stand for the longer waves that the mesh misses, so their shares, and those of the lowest frequencies, depend on the mesh. The four-phonon rates are sampled at random, so the lifetime and share of a mode that is scattered mostly that way can be far off.", "It would be 44% higher without four-phonon scattering, the same with one isotope of each element, and the same by relaxation times, which treat every collision as resisting the flow. Tunnelling between modes gives 81% of it, or 1.2 W/(m K), which is left out of the shares of the heat above. Our own correction for the longest sound waves, which phono3py's mesh samples poorly, gives 4% of the conductivity. In grains of 100 nm, whose walls scatter every phonon, it is 1.43 W/(m K), or 99% as much. That includes 1.2 W/(m K) of tunnelling, which was calculated again with the walls' scattering added to the modes' widths. Of the heat in those grains, tunnelling aside, half is carried below 50 cm⁻¹ and nine tenths below 166, and the lowest three branches carry 62%. Tunnelling isn't calculated again for the mean values without four-phonon scattering and with one isotope of each element, but is held at 1.2 W/(m K).", "By the fitted force constants, the lowest optical mode at Γ is 51 cm⁻¹, with 82% of its kinetic energy on F (76% on F2) and 13% on N; and the lowest mode of the waves that double the cell, at q = (1/2, 1/2, 0), is 35 cm⁻¹, with 43% of its kinetic energy on F (29% on F2 and 15% on F1), 32% on N (22% on N2 and 10% on N1) and 11% on Si. Under 40 cm⁻¹ the fit can be off by tens of cm⁻¹, and can hide a weak instability. A mode can be low because its atoms are heavy, so these shares needn't show which atom is held most loosely.", "At 300 K its phonons are strongly damped. Heat then also shifts their frequencies, which is left out, and can change the value by a third or more. The widths and the four-phonon share may be too high, and the conductivity too low, since the crystal has stiff bonds, with phonons up to 3601 cm⁻¹, and where such bonds swing, as in a molecular ion, this method can overstate four-phonon scattering. Hydrogen's zero-point motion is large, and its effect on the force constants is left out. In our test, r²SCAN gave LiH 1.5 times its measured conductivity, and NaH 3 times a pressed pellet's.", "A separate calculation of its harmonic spectrum, by frozen waves, found no imaginary mode at its own wavevectors.", "The remaining notes are on the crystal's structure and ground state.", "Its volume ends 6% smaller than in the measured structure from which it began. The calculation leaves out thermal and zero-point expansion."]}, "run_times": {"this_property": ["Drawing of randomly displaced supercells: 3 s on 4 vCPUs (AMD EPYC).", "r²SCAN+rVV10 single point, 74 runs: from 5 s (108 atoms, 4 k-points) to 22 s (135 atoms, 2×2×2 k-mesh) on 16 vCPUs, summing to 14 min.", "r²SCAN DFPT permittivity and Born charges with their ground state (27 atoms, 48 k-points, further k-points of its own for the field's response): 13 s on 16 vCPUs (Intel Xeon).", "phono3py and FourPhonon, phonon Boltzmann transport with three-phonon scattering and randomly sampled four-phonon processes, after a fit of force constants to given forces (27 atoms, 210 three-phonon q-points): 9.4 min on 16 vCPUs (AMD EPYC).", "Together these used 6.3 vCPU-hours."]}}